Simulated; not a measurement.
{"material": "amorphous Sc₀.₆Al₀.₄O₀.₉₁N₀.₃₉ on 4H-SiC", "family": "amorphous insulators on GaN and silicon carbide", "design": {"channel": "4H-SiC", "host": "Sc", "guest": "Al", "share": 0.4, "nitrogen": 0.3}, "what": "one periodic stack of amorphous Sc₀.₆Al₀.₄O₀.₉₁N₀.₃₉ and 4H-SiC(0001), with two interfaces", "formula": "Al19Sc29C120H24N22O51Si120", "method": "Quenched from the melt with the learned potential PET-MAD, and partly relaxed in r²SCAN with the channel's inner planes held. The barriers use this stack's line-up, HSE06 edges for the channel, and dielectric-dependent PBE0 edges for the vibrating glass. The channel is two mirrored halves, whose backs are capped with hydrogen and face each other across a gap.", "check_against_measurements": {"summary": "Barriers for holes were compared with 18 photoemission values from three groups, mostly of simple oxides on GaN. A change of insulator within one group's values was 0.63 eV off, against 1.03 eV for predicting no change, but among the metal oxides alone it was hardly better than predicting no change. Barriers for electrons failed the same check (1.6 eV off, no better than no change), and oxynitrides, the interface's own dipole and the other properties are unchecked.", "properties": {"barrier for holes": {"bar": "missed, with an error in a change of 0.63 eV, where 0.5 was allowed and predicting no change gives 1.03", "least_change_taken_as_resolved": "0.65 eV"}}, "failed": {"barrier for electrons": "an error in a change of 1.63 eV, against a bar of 0.50 and 1.60 for predicting no change"}}, "known_limit": "Against 12 measured cases on GaN and SiC, ten of this method's conduction edges were within about 0.8 eV, as often high as low. MgO's was about 3 eV too low, and that of an oxide of Al and Ti 1.5 eV too high. So a change in the barrier for electrons between insulators was no better than predicting none.", "caveats": ["By our own rule, a cell is partly crystallised if its cations' strongest Bragg peak is over half a perfect crystal's. Glassy ones have 0.15 to 0.4 of it, and some lie between.", "The hybrid's gaps of these glasses can miss those of real films by about 2 eV either way. Silica's is 9.9 eV against a measured 8.9 (Afanas'ev and Stesmans, 2000), and MgO's barriers on GaN are 2.3 eV for holes and 0.1 for electrons, against a measured 1.2 and 2.8 (Supardan and colleagues, 2019)."], "quench_ps": 13.8, "partly_crystallised": false, "strongest_bragg_peak_of_the_cations": 0.384, "barriers_ev": {"electrons": 0.522, "holes": 1.036}, "r2scan_gap_at_one_k_point_ev": 2.507, "largest_force_left_ev_angstrom": 0.08, "structure_from_learned_potential": {"lattice_angstrom": [[9.228, 5.328, 0.0], [-9.228, 5.328, 0.0], [0.0, 0.0, 44.378]], "sites_fractional": [["Si", 0.0003, 0.5013, 0.6166], ["Si", 0.1733, 0.8381, 0.6189], ["Si", 0.0052, 0.0028, 0.6181], ["Si", 0.1692, 0.3368, 0.6172], ["Si", 0.3344, 0.6697, 0.6171], ["Si", 0.3398, 0.1703, 0.6169], ["Si", 0.5069, 0.5038, 0.6172], ["Si", 0.6734, 0.8375, 0.6194], ["Si", 0.5011, 0.0026, 0.6175], ["Si", 0.6722, 0.339, 0.6162], ["Si", 0.8391, 0.6695, 0.6194], ["Si", 0.8413, 0.1712, 0.6174], ["C", 0.1679, 0.6688, 0.6033], ["C", 0.3369, 0.0036, 0.6028], ["C", 0.171, 0.1702, 0.6039], ["C", 0.3377, 0.5027, 0.6039], ["C", 0.5044, 0.8362, 0.6044], ["C", 0.5046, 0.3367, 0.6029], ["C", 0.6717, 0.6709, 0.6041], ["C", 0.8383, 0.0036, 0.604], ["C", 0.6719, 0.1696, 0.604], ["C", 0.8364, 0.5034, 0.6026], ["C", 0.0045, 0.837, 0.6041], ["C", 0.004, 0.3364, 0.6028], ["Si", 0.1665, 0.6672, 0.5609], ["Si", 0.3335, 0.0003, 0.5607], ["Si", 0.1671, 0.1669, 0.5609], ["Si", 0.334, 0.5005, 0.5609], ["Si", 0.5009, 0.8337, 0.5613], ["Si", 0.5008, 0.334, 0.5604], ["Si", 0.6678, 0.6677, 0.5613], ["Si", 0.834, 0.0002, 0.5611], ["Si", 0.6677, 0.1671, 0.5609], ["Si", 0.8339, 0.501, 0.5605], ["Si", 0.0006, 0.8338, 0.5614], ["Si", 0.0005, 0.3337, 0.5604], ["C", 0.1667, 0.5, 0.5467], ["C", 0.3333, 0.8333, 0.5467], ["C", 0.1667, 1.0, 0.5467], ["C", 0.3333, 0.3333, 0.5467], ["C", 0.5, 0.6667, 0.5467], ["C", 0.5, 0.1667, 0.5467], ["C", 0.6667, 0.5, 0.5467], ["C", 0.8333, 0.8333, 0.5467], ["C", 0.6667, 1.0, 0.5467], ["C", 0.8333, 0.3333, 0.5467], ["C", 0.0, 0.6667, 0.5467], ["C", 0.0, 0.1667, 0.5467], ["Si", 0.1667, 0.5, 0.504], ["Si", 0.3333, 0.8333, 0.504], ["Si", 0.1667, 1.0, 0.504], ["Si", 0.3333, 0.3333, 0.504], ["Si", 0.5, 0.6667, 0.504], ["Si", 0.5, 0.1667, 0.504], ["Si", 0.6667, 0.5, 0.504], ["Si", 0.8333, 0.8333, 0.504], ["Si", 0.6667, 1.0, 0.504], ["Si", 0.8333, 0.3333, 0.504], ["Si", 0.0, 0.6667, 0.504], ["Si", 0.0, 0.1667, 0.504], ["C", 0.1667, 0.6667, 0.4898], ["C", 0.3333, 0.0, 0.4898], ["C", 0.1667, 0.1667, 0.4898], ["C", 0.3333, 0.5, 0.4898], ["C", 0.5, 0.8333, 0.4898], ["C", 0.5, 0.3333, 0.4898], ["C", 0.6667, 0.6667, 0.4898], ["C", 0.8333, 0.0, 0.4898], ["C", 0.6667, 0.1667, 0.4898], ["C", 0.8333, 0.5, 0.4898], ["C", 0.0, 0.8333, 0.4898], ["C", 0.0, 0.3333, 0.4898], ["Si", 0.1667, 0.6667, 0.4473], ["Si", 0.3333, 0.0, 0.4473], ["Si", 0.1667, 0.1667, 0.4473], ["Si", 0.3333, 0.5, 0.4473], ["Si", 0.5, 0.8333, 0.4473], ["Si", 0.5, 0.3333, 0.4473], ["Si", 0.6667, 0.6667, 0.4473], ["Si", 0.8333, 0.0, 0.4473], ["Si", 0.6667, 0.1667, 0.4473], ["Si", 0.8333, 0.5, 0.4473], ["Si", 0.0, 0.8333, 0.4473], ["Si", 0.0, 0.3333, 0.4473], ["C", 1.0, 0.5, 0.4332], ["C", 0.1667, 0.8333, 0.4332], ["C", 0.0, 0.0, 0.4332], ["C", 0.1667, 0.3333, 0.4332], ["C", 0.3333, 0.6667, 0.4332], ["C", 0.3333, 0.1667, 0.4332], ["C", 0.5, 0.5, 0.4332], ["C", 0.6667, 0.8333, 0.4332], ["C", 0.5, 1.0, 0.4332], ["C", 0.6667, 0.3333, 0.4332], ["C", 0.8333, 0.6667, 0.4332], ["C", 0.8333, 0.1667, 0.4332], ["Si", 1.0, 0.5, 0.3906], ["Si", 0.1667, 0.8333, 0.3906], ["Si", 0.0, 0.0, 0.3906], ["Si", 0.1667, 0.3333, 0.3906], ["Si", 0.3333, 0.6667, 0.3906], ["Si", 0.3333, 0.1667, 0.3906], ["Si", 0.5, 0.5, 0.3906], ["Si", 0.6667, 0.8333, 0.3906], ["Si", 0.5, 1.0, 0.3906], ["Si", 0.6667, 0.3333, 0.3906], ["Si", 0.8333, 0.6667, 0.3906], ["Si", 0.8333, 0.1667, 0.3906], ["C", 0.1667, 0.6667, 0.3764], ["C", 0.3333, 0.0, 0.3764], ["C", 0.1667, 0.1667, 0.3764], ["C", 0.3333, 0.5, 0.3764], ["C", 0.5, 0.8333, 0.3764], ["C", 0.5, 0.3333, 0.3764], ["C", 0.6667, 0.6667, 0.3764], ["C", 0.8333, 0.0, 0.3764], ["C", 0.6667, 0.1667, 0.3764], ["C", 0.8333, 0.5, 0.3764], ["C", 0.0, 0.8333, 0.3764], ["C", 0.0, 0.3333, 0.3764], ["H", 0.1667, 0.6667, 0.3522], ["H", 0.3333, 0.0, 0.3522], ["H", 0.1667, 0.1667, 0.3522], ["H", 0.3333, 0.5, 0.3522], ["H", 0.5, 0.8333, 0.3522], ["H", 0.5, 0.3333, 0.3522], ["H", 0.6667, 0.6667, 0.3522], ["H", 0.8333, 0.0, 0.3522], ["H", 0.6667, 0.1667, 0.3522], ["H", 0.8333, 0.5, 0.3522], ["H", 0.0, 0.8333, 0.3522], ["H", 0.0, 0.3333, 0.3522], ["Si", 0.9995, 0.5027, 0.0009], ["Si", 0.1653, 0.8356, 0.9991], ["Si", 0.9974, 0.9998, 0.9994], ["Si", 0.1644, 0.3343, 0.0006], ["Si", 0.3286, 0.6668, 0.0019], ["Si", 0.33, 0.1686, 0.9997], ["Si", 0.4971, 0.501, 0.0009], ["Si", 0.6655, 0.8381, 0.9997], ["Si", 0.4985, 0.0043, 0.998], ["Si", 0.6653, 0.3373, 0.0017], ["Si", 0.8347, 0.6684, 0.9998], ["Si", 0.8267, 0.1657, 0.9983], ["C", 0.1639, 0.6686, 0.0151], ["C", 0.3326, 0.0031, 0.0133], ["C", 0.1643, 0.1678, 0.0137], ["C", 0.3305, 0.5003, 0.0154], ["C", 0.4982, 0.8362, 0.0132], ["C", 0.4975, 0.3342, 0.0145], ["C", 0.6668, 0.6702, 0.0132], ["C", 0.8313, 0.0028, 0.0135], ["C", 0.6647, 0.1689, 0.014], ["C", 0.8327, 0.5022, 0.0144], ["C", 0.9982, 0.8343, 0.0142], ["C", 0.9959, 0.3322, 0.013], ["Si", 0.1661, 0.6673, 0.0571], ["Si", 0.3334, 0.0006, 0.0562], ["Si", 0.1664, 0.1667, 0.0566], ["Si", 0.3327, 0.4998, 0.0573], ["Si", 0.5, 0.8344, 0.0564], ["Si", 0.4992, 0.3328, 0.057], ["Si", 0.6671, 0.6679, 0.0565], ["Si", 0.8328, 0.0007, 0.0564], ["Si", 0.6662, 0.1667, 0.0566], ["Si", 0.8336, 0.5007, 0.0571], ["Si", 0.9997, 0.8334, 0.0565], ["Si", 0.999, 0.3327, 0.0564], ["C", 0.1667, 0.5, 0.0708], ["C", 0.3333, 0.8333, 0.0708], ["C", 0.1667, 1.0, 0.0708], ["C", 0.3333, 0.3333, 0.0708], ["C", 0.5, 0.6667, 0.0708], ["C", 0.5, 0.1667, 0.0708], ["C", 0.6667, 0.5, 0.0708], ["C", 0.8333, 0.8333, 0.0708], ["C", 0.6667, 1.0, 0.0708], ["C", 0.8333, 0.3333, 0.0708], ["C", 0.0, 0.6667, 0.0708], ["C", 0.0, 0.1667, 0.0708], ["Si", 0.1667, 0.5, 0.1135], ["Si", 0.3333, 0.8333, 0.1135], ["Si", 0.1667, 1.0, 0.1135], ["Si", 0.3333, 0.3333, 0.1135], ["Si", 0.5, 0.6667, 0.1135], ["Si", 0.5, 0.1667, 0.1135], ["Si", 0.6667, 0.5, 0.1135], ["Si", 0.8333, 0.8333, 0.1135], ["Si", 0.6667, 1.0, 0.1135], ["Si", 0.8333, 0.3333, 0.1135], ["Si", 0.0, 0.6667, 0.1135], ["Si", 0.0, 0.1667, 0.1135], ["C", 0.1667, 0.6667, 0.1277], ["C", 0.3333, 0.0, 0.1277], ["C", 0.1667, 0.1667, 0.1277], ["C", 0.3333, 0.5, 0.1277], ["C", 0.5, 0.8333, 0.1277], ["C", 0.5, 0.3333, 0.1277], ["C", 0.6667, 0.6667, 0.1277], ["C", 0.8333, 0.0, 0.1277], ["C", 0.6667, 0.1667, 0.1277], ["C", 0.8333, 0.5, 0.1277], ["C", 0.0, 0.8333, 0.1277], ["C", 0.0, 0.3333, 0.1277], ["Si", 0.1667, 0.6667, 0.1702], ["Si", 0.3333, 0.0, 0.1702], ["Si", 0.1667, 0.1667, 0.1702], ["Si", 0.3333, 0.5, 0.1702], ["Si", 0.5, 0.8333, 0.1702], ["Si", 0.5, 0.3333, 0.1702], ["Si", 0.6667, 0.6667, 0.1702], ["Si", 0.8333, 0.0, 0.1702], ["Si", 0.6667, 0.1667, 0.1702], ["Si", 0.8333, 0.5, 0.1702], ["Si", 0.0, 0.8333, 0.1702], ["Si", 0.0, 0.3333, 0.1702], ["C", 1.0, 0.5, 0.1843], ["C", 0.1667, 0.8333, 0.1843], ["C", 0.0, 0.0, 0.1843], ["C", 0.1667, 0.3333, 0.1843], ["C", 0.3333, 0.6667, 0.1843], ["C", 0.3333, 0.1667, 0.1843], ["C", 0.5, 0.5, 0.1843], ["C", 0.6667, 0.8333, 0.1843], ["C", 0.5, 1.0, 0.1843], ["C", 0.6667, 0.3333, 0.1843], ["C", 0.8333, 0.6667, 0.1843], ["C", 0.8333, 0.1667, 0.1843], ["Si", 1.0, 0.5, 0.2269], ["Si", 0.1667, 0.8333, 0.2269], ["Si", 0.0, 0.0, 0.2269], ["Si", 0.1667, 0.3333, 0.2269], ["Si", 0.3333, 0.6667, 0.2269], ["Si", 0.3333, 0.1667, 0.2269], ["Si", 0.5, 0.5, 0.2269], ["Si", 0.6667, 0.8333, 0.2269], ["Si", 0.5, 1.0, 0.2269], ["Si", 0.6667, 0.3333, 0.2269], ["Si", 0.8333, 0.6667, 0.2269], ["Si", 0.8333, 0.1667, 0.2269], ["C", 0.1667, 0.6667, 0.2412], ["C", 0.3333, 0.0, 0.2412], ["C", 0.1667, 0.1667, 0.2412], ["C", 0.3333, 0.5, 0.2412], ["C", 0.5, 0.8333, 0.2412], ["C", 0.5, 0.3333, 0.2412], ["C", 0.6667, 0.6667, 0.2412], ["C", 0.8333, 0.0, 0.2412], ["C", 0.6667, 0.1667, 0.2412], ["C", 0.8333, 0.5, 0.2412], ["C", 0.0, 0.8333, 0.2412], ["C", 0.0, 0.3333, 0.2412], ["H", 0.1667, 0.6667, 0.2653], ["H", 0.3333, 0.0, 0.2653], ["H", 0.1667, 0.1667, 0.2653], ["H", 0.3333, 0.5, 0.2653], ["H", 0.5, 0.8333, 0.2653], ["H", 0.5, 0.3333, 0.2653], ["H", 0.6667, 0.6667, 0.2653], ["H", 0.8333, 0.0, 0.2653], ["H", 0.6667, 0.1667, 0.2653], ["H", 0.8333, 0.5, 0.2653], ["H", 0.0, 0.8333, 0.2653], ["H", 0.0, 0.3333, 0.2653], ["O", 0.7243, 0.4472, 0.8953], ["N", 0.8438, 0.6619, 0.6573], ["Sc", 0.4744, 0.9765, 0.8801], ["O", 0.4435, 0.3336, 0.9123], ["N", 0.855, 0.8489, 0.7107], ["Sc", 0.5849, 0.2608, 0.8085], ["Al", 0.9432, 0.4529, 0.8439], ["O", 0.6595, 0.6666, 0.9134], ["N", 0.1991, 0.0166, 0.7081], ["O", 0.0061, 0.9911, 0.7676], ["Sc", 0.8395, 0.1527, 0.8796], ["N", 0.6787, 0.0222, 0.7134], ["O", 0.6559, 0.6432, 0.8556], ["O", 0.4752, 0.1598, 0.8574], ["Sc", 0.6326, 0.6519, 0.8093], ["Sc", 0.2732, 0.0985, 0.8715], ["Al", 0.6523, 0.2813, 0.8751], ["Al", 0.014, 0.5107, 0.7245], ["O", 0.7975, 0.1566, 0.9607], ["O", 0.3524, 0.1802, 0.6541], ["N", 0.1916, 0.8451, 0.6569], ["O", 0.6638, 0.8459, 0.9614], ["N", 0.4967, 0.6693, 0.7088], ["O", 0.3225, 0.1694, 0.9615], ["O", 0.4766, 0.3698, 0.813], ["N", 0.1906, 0.7695, 0.7933], ["Al", 0.6535, 0.9689, 0.9314], ["N", 0.5051, 0.173, 0.702], ["Sc", 0.4854, 0.6613, 0.9385], ["N", 0.6711, 0.6344, 0.7638], ["Sc", 0.4551, 0.5937, 0.7531], ["N", 0.3305, 0.103, 0.7725], ["Sc", 0.6829, 0.6745, 0.6878], ["O", 0.0279, 0.6571, 0.7016], ["Al", 0.3462, 0.0001, 0.6829], ["O", 0.0127, 0.0103, 0.6559], ["Sc", 0.7342, 0.2014, 0.7432], ["O", 0.6719, 0.3451, 0.9636], ["O", 0.974, 0.6391, 0.8474], ["Sc", 0.0782, 0.2725, 0.7568], ["O", 0.3238, 0.3643, 0.7574], ["Al", 0.0609, 0.5728, 0.782], ["O", 0.0003, 0.3691, 0.8724], ["Sc", 0.8252, 0.6381, 0.8766], ["Al", 0.3317, 0.3466, 0.942], ["Al", 0.6638, 0.197, 0.9451], ["N", 0.0833, 0.4847, 0.8157], ["Sc", 0.6666, 0.1635, 0.6805], ["N", 0.8057, 0.976, 0.9057], ["O", 0.6733, 0.3467, 0.6541], ["Sc", 0.278, 0.6461, 0.8891], ["O", 0.3159, 0.5423, 0.8544], ["O", 0.9206, 0.5572, 0.757], ["Sc", 0.3956, 0.9338, 0.7756], ["Sc", 0.6559, 0.82, 0.8776], ["O", 0.9325, 0.1308, 0.8397], ["O", 0.4443, 0.63, 0.7984], ["O", 0.3181, 0.6505, 0.9651], ["Al", 0.2003, 0.6968, 0.6794], ["O", 0.6914, 0.8461, 0.6561], ["O", 0.3154, 0.0001, 0.9052], ["O", 0.4992, 0.0142, 0.6541], ["Sc", 0.6455, 0.488, 0.9349], ["Al", 0.8364, 0.504, 0.68], ["Sc", 0.7905, 0.8608, 0.7554], ["Al", 0.0067, 0.3422, 0.6795], ["Sc", 0.8611, 0.8524, 0.9337], ["O", 0.8549, 0.1808, 0.6553], ["N", 0.4904, 0.4923, 0.9629], ["N", 0.7521, 0.322, 0.839], ["O", 0.8707, 0.178, 0.771], ["O", 0.2902, 0.796, 0.8538], ["N", 0.7733, 0.8802, 0.8051], ["Sc", 0.1433, 0.9438, 0.7503], ["Sc", 0.2985, 0.653, 0.8195], ["O", 0.3213, 0.6615, 0.6539], ["N", 0.1688, 0.8404, 0.9611], ["O", 0.6398, 0.3296, 0.7619], ["N", 0.4911, 0.8158, 0.9054], ["O", 0.8402, 0.6588, 0.9621], ["Sc", 0.7454, 0.0555, 0.8127], ["Sc", 0.9957, 0.0097, 0.8138], ["O", 0.3429, 0.8426, 0.7029], ["O", 0.9869, 0.994, 0.9632], ["O", 0.1235, 0.9494, 0.8407], ["N", 0.6636, 0.1559, 0.9047], ["Al", 0.1389, 0.7934, 0.8332], ["N", 0.6808, 0.4892, 0.7056], ["Sc", 0.8373, 0.004, 0.6879], ["O", 0.5091, 0.497, 0.6548], ["Al", 0.7335, 0.5151, 0.7463], ["O", 0.1589, 0.3368, 0.6548], ["O", 0.1495, 0.23, 0.802], ["O", 0.4655, 0.8135, 0.7556], ["Al", 0.5031, 0.8444, 0.7161], ["O", 0.1235, 0.6123, 0.9169], ["Al", 0.3231, 0.0009, 0.9449], ["Sc", 0.4103, 0.4474, 0.8794], ["Sc", 0.1232, 0.333, 0.8409], ["O", 0.1573, 0.5157, 0.6972], ["O", 0.9562, 0.7519, 0.9104], ["Al", 0.1675, 0.5063, 0.9436], ["O", 0.5824, 0.0747, 0.793], ["N", 0.8607, 0.3503, 0.7056], ["O", 0.9842, 0.483, 0.6537], ["O", 0.1718, 0.3451, 0.9627], ["Al", 0.3234, 0.2669, 0.7903], ["Sc", 0.0133, 0.8336, 0.6829], ["Al", 0.5242, 0.3448, 0.6793], ["O", 0.6443, 0.9845, 0.8547], ["Al", 0.0351, 0.6877, 0.9392], ["O", 0.0319, 0.2102, 0.7068], ["Sc", 0.1823, 0.1714, 0.6842], ["Sc", 0.3472, 0.5168, 0.6824], ["N", 0.5054, 0.0229, 0.9585], ["Sc", 0.4326, 0.2457, 0.7354], ["O", 0.0123, 0.5111, 0.9636], ["O", 0.1119, 0.481, 0.7544], ["O", 0.3681, 0.3417, 0.6996], ["O", 0.2393, 0.2611, 0.8662], ["N", 0.3067, 0.4927, 0.9158]]}, "structure_after_r2scan": {"lattice_angstrom": [[9.228, 5.328, 0.0], [-9.228, 5.328, 0.0], [0.0, 0.0, 44.378]], "sites_fractional": [["Si", 0.9982, 0.4976, 0.6166], ["Si", 0.172, 0.8349, 0.6189], ["Si", 0.0032, 0.9994, 0.618], ["Si", 0.167, 0.3335, 0.6171], ["Si", 0.3323, 0.6667, 0.6173], ["Si", 0.3381, 0.1675, 0.6168], ["Si", 0.505, 0.5007, 0.6172], ["Si", 0.6713, 0.8339, 0.6192], ["Si", 0.4989, 0.9991, 0.6173], ["Si", 0.6701, 0.3355, 0.6161], ["Si", 0.8371, 0.6657, 0.6194], ["Si", 0.8391, 0.1676, 0.6172], ["C", 0.166, 0.6655, 0.6034], ["C", 0.3353, 0.001, 0.6027], ["C", 0.1694, 0.1674, 0.604], ["C", 0.3359, 0.5, 0.6041], ["C", 0.5024, 0.8331, 0.6045], ["C", 0.5031, 0.3342, 0.6028], ["C", 0.67, 0.6678, 0.6041], ["C", 0.8365, 0.0004, 0.604], ["C", 0.67, 0.1666, 0.6041], ["C", 0.8348, 0.5002, 0.6026], ["C", 0.003, 0.8339, 0.6042], ["C", 0.0023, 0.3334, 0.6028], ["Si", 0.1661, 0.6666, 0.561], ["Si", 0.3331, 0.9998, 0.5607], ["Si", 0.1669, 0.1664, 0.561], ["Si", 0.3338, 0.5, 0.561], ["Si", 0.5005, 0.8331, 0.5614], ["Si", 0.5006, 0.3335, 0.5605], ["Si", 0.6675, 0.6671, 0.5614], ["Si", 0.8338, 0.9997, 0.5611], ["Si", 0.6673, 0.1665, 0.561], ["Si", 0.8336, 0.5005, 0.5606], ["Si", 0.0004, 0.8332, 0.5615], ["Si", 0.0003, 0.3332, 0.5605], ["C", 0.1667, 0.5, 0.5467], ["C", 0.3333, 0.8333, 0.5467], ["C", 0.1667, 1.0, 0.5467], ["C", 0.3333, 0.3333, 0.5467], ["C", 0.5, 0.6667, 0.5467], ["C", 0.5, 0.1667, 0.5467], ["C", 0.6667, 0.5, 0.5467], ["C", 0.8333, 0.8333, 0.5467], ["C", 0.6667, 1.0, 0.5467], ["C", 0.8333, 0.3333, 0.5467], ["C", 0.0, 0.6667, 0.5467], ["C", 0.0, 0.1667, 0.5467], ["Si", 0.1667, 0.5, 0.504], ["Si", 0.3333, 0.8333, 0.504], ["Si", 0.1667, 1.0, 0.504], ["Si", 0.3333, 0.3333, 0.504], ["Si", 0.5, 0.6667, 0.504], ["Si", 0.5, 0.1667, 0.504], ["Si", 0.6667, 0.5, 0.504], ["Si", 0.8333, 0.8333, 0.504], ["Si", 0.6667, 1.0, 0.504], ["Si", 0.8333, 0.3333, 0.504], ["Si", 0.0, 0.6667, 0.504], ["Si", 0.0, 0.1667, 0.504], ["C", 0.1667, 0.6667, 0.4898], ["C", 0.3333, 0.0, 0.4898], ["C", 0.1667, 0.1667, 0.4898], ["C", 0.3333, 0.5, 0.4898], ["C", 0.5, 0.8333, 0.4898], ["C", 0.5, 0.3333, 0.4898], ["C", 0.6667, 0.6667, 0.4898], ["C", 0.8333, 0.0, 0.4898], ["C", 0.6667, 0.1667, 0.4898], ["C", 0.8333, 0.5, 0.4898], ["C", 0.0, 0.8333, 0.4898], ["C", 0.0, 0.3333, 0.4898], ["Si", 0.1667, 0.6667, 0.4473], ["Si", 0.3333, 0.0, 0.4473], ["Si", 0.1667, 0.1667, 0.4473], ["Si", 0.3333, 0.5, 0.4473], ["Si", 0.5, 0.8333, 0.4473], ["Si", 0.5, 0.3333, 0.4473], ["Si", 0.6667, 0.6667, 0.4473], ["Si", 0.8333, 0.0, 0.4473], ["Si", 0.6667, 0.1667, 0.4473], ["Si", 0.8333, 0.5, 0.4473], ["Si", 0.0, 0.8333, 0.4473], ["Si", 0.0, 0.3333, 0.4473], ["C", 1.0, 0.5, 0.4332], ["C", 0.1667, 0.8333, 0.4332], ["C", 0.0, 0.0, 0.4332], ["C", 0.1667, 0.3333, 0.4332], ["C", 0.3333, 0.6667, 0.4332], ["C", 0.3333, 0.1667, 0.4332], ["C", 0.5, 0.5, 0.4332], ["C", 0.6667, 0.8333, 0.4332], ["C", 0.5, 1.0, 0.4332], ["C", 0.6667, 0.3333, 0.4332], ["C", 0.8333, 0.6667, 0.4332], ["C", 0.8333, 0.1667, 0.4332], ["Si", 1.0, 0.5, 0.3906], ["Si", 0.1667, 0.8333, 0.3906], ["Si", 0.0, 0.0, 0.3906], ["Si", 0.1667, 0.3333, 0.3906], ["Si", 0.3333, 0.6667, 0.3906], ["Si", 0.3333, 0.1667, 0.3906], ["Si", 0.5, 0.5, 0.3906], ["Si", 0.6667, 0.8333, 0.3906], ["Si", 0.5, 1.0, 0.3906], ["Si", 0.6667, 0.3333, 0.3906], ["Si", 0.8333, 0.6667, 0.3906], ["Si", 0.8333, 0.1667, 0.3906], ["C", 0.1667, 0.6667, 0.3764], ["C", 0.3333, 0.0, 0.3764], ["C", 0.1667, 0.1667, 0.3764], ["C", 0.3333, 0.5, 0.3764], ["C", 0.5, 0.8333, 0.3764], ["C", 0.5, 0.3333, 0.3764], ["C", 0.6667, 0.6667, 0.3764], ["C", 0.8333, 0.0, 0.3764], ["C", 0.6667, 0.1667, 0.3764], ["C", 0.8333, 0.5, 0.3764], ["C", 0.0, 0.8333, 0.3764], ["C", 0.0, 0.3333, 0.3764], ["H", 0.1667, 0.6667, 0.3522], ["H", 0.3333, 0.0, 0.3522], ["H", 0.1667, 0.1667, 0.3522], ["H", 0.3333, 0.5, 0.3522], ["H", 0.5, 0.8333, 0.3522], ["H", 0.5, 0.3333, 0.3522], ["H", 0.6667, 0.6667, 0.3522], ["H", 0.8333, 0.0, 0.3522], ["H", 0.6667, 0.1667, 0.3522], ["H", 0.8333, 0.5, 0.3522], ["H", 0.0, 0.8333, 0.3522], ["H", 0.0, 0.3333, 0.3522], ["Si", 0.9989, 0.5004, 0.0009], ["Si", 0.164, 0.8325, 0.9989], ["Si", 0.996, 0.9971, 0.9991], ["Si", 0.1636, 0.3317, 0.0006], ["Si", 0.3273, 0.6632, 0.0017], ["Si", 0.3289, 0.1654, 0.9996], ["Si", 0.496, 0.4976, 0.0007], ["Si", 0.6641, 0.8351, 0.9996], ["Si", 0.4978, 0.0009, 0.9979], ["Si", 0.6647, 0.3342, 0.0015], ["Si", 0.8327, 0.6654, 0.9999], ["Si", 0.8268, 0.1641, 0.9985], ["C", 0.1636, 0.6663, 0.0151], ["C", 0.3318, 0.0003, 0.0133], ["C", 0.1633, 0.1652, 0.0136], ["C", 0.3298, 0.4978, 0.0153], ["C", 0.497, 0.8333, 0.0131], ["C", 0.4969, 0.3311, 0.0144], ["C", 0.6654, 0.6678, 0.0132], ["C", 0.8303, 0.0004, 0.0134], ["C", 0.6639, 0.1663, 0.014], ["C", 0.8318, 0.4995, 0.0144], ["C", 0.9973, 0.832, 0.0141], ["C", 0.9956, 0.3305, 0.0131], ["Si", 0.166, 0.6668, 0.057], ["Si", 0.3333, 0.0001, 0.0561], ["Si", 0.1661, 0.1662, 0.0565], ["Si", 0.3326, 0.4993, 0.0572], ["Si", 0.4996, 0.8337, 0.0563], ["Si", 0.4991, 0.3323, 0.0568], ["Si", 0.6668, 0.6674, 0.0563], ["Si", 0.8327, 0.0001, 0.0563], ["Si", 0.6659, 0.1662, 0.0566], ["Si", 0.8334, 0.5002, 0.0569], ["Si", 0.9995, 0.8329, 0.0564], ["Si", 0.9989, 0.3324, 0.0564], ["C", 0.1667, 0.5, 0.0708], ["C", 0.3333, 0.8333, 0.0708], ["C", 0.1667, 1.0, 0.0708], ["C", 0.3333, 0.3333, 0.0708], ["C", 0.5, 0.6667, 0.0708], ["C", 0.5, 0.1667, 0.0708], ["C", 0.6667, 0.5, 0.0708], ["C", 0.8333, 0.8333, 0.0708], ["C", 0.6667, 1.0, 0.0708], ["C", 0.8333, 0.3333, 0.0708], ["C", 0.0, 0.6667, 0.0708], ["C", 0.0, 0.1667, 0.0708], ["Si", 0.1667, 0.5, 0.1135], ["Si", 0.3333, 0.8333, 0.1135], ["Si", 0.1667, 1.0, 0.1135], ["Si", 0.3333, 0.3333, 0.1135], ["Si", 0.5, 0.6667, 0.1135], ["Si", 0.5, 0.1667, 0.1135], ["Si", 0.6667, 0.5, 0.1135], ["Si", 0.8333, 0.8333, 0.1135], ["Si", 0.6667, 1.0, 0.1135], ["Si", 0.8333, 0.3333, 0.1135], ["Si", 0.0, 0.6667, 0.1135], ["Si", 0.0, 0.1667, 0.1135], ["C", 0.1667, 0.6667, 0.1277], ["C", 0.3333, 0.0, 0.1277], ["C", 0.1667, 0.1667, 0.1277], ["C", 0.3333, 0.5, 0.1277], ["C", 0.5, 0.8333, 0.1277], ["C", 0.5, 0.3333, 0.1277], ["C", 0.6667, 0.6667, 0.1277], ["C", 0.8333, 0.0, 0.1277], ["C", 0.6667, 0.1667, 0.1277], ["C", 0.8333, 0.5, 0.1277], ["C", 0.0, 0.8333, 0.1277], ["C", 0.0, 0.3333, 0.1277], ["Si", 0.1667, 0.6667, 0.1702], ["Si", 0.3333, 0.0, 0.1702], ["Si", 0.1667, 0.1667, 0.1702], ["Si", 0.3333, 0.5, 0.1702], ["Si", 0.5, 0.8333, 0.1702], ["Si", 0.5, 0.3333, 0.1702], ["Si", 0.6667, 0.6667, 0.1702], ["Si", 0.8333, 0.0, 0.1702], ["Si", 0.6667, 0.1667, 0.1702], ["Si", 0.8333, 0.5, 0.1702], ["Si", 0.0, 0.8333, 0.1702], ["Si", 0.0, 0.3333, 0.1702], ["C", 1.0, 0.5, 0.1843], ["C", 0.1667, 0.8333, 0.1843], ["C", 0.0, 0.0, 0.1843], ["C", 0.1667, 0.3333, 0.1843], ["C", 0.3333, 0.6667, 0.1843], ["C", 0.3333, 0.1667, 0.1843], ["C", 0.5, 0.5, 0.1843], ["C", 0.6667, 0.8333, 0.1843], ["C", 0.5, 1.0, 0.1843], ["C", 0.6667, 0.3333, 0.1843], ["C", 0.8333, 0.6667, 0.1843], ["C", 0.8333, 0.1667, 0.1843], ["Si", 1.0, 0.5, 0.2269], ["Si", 0.1667, 0.8333, 0.2269], ["Si", 0.0, 0.0, 0.2269], ["Si", 0.1667, 0.3333, 0.2269], ["Si", 0.3333, 0.6667, 0.2269], ["Si", 0.3333, 0.1667, 0.2269], ["Si", 0.5, 0.5, 0.2269], ["Si", 0.6667, 0.8333, 0.2269], ["Si", 0.5, 1.0, 0.2269], ["Si", 0.6667, 0.3333, 0.2269], ["Si", 0.8333, 0.6667, 0.2269], ["Si", 0.8333, 0.1667, 0.2269], ["C", 0.1667, 0.6667, 0.2412], ["C", 0.3333, 0.0, 0.2412], ["C", 0.1667, 0.1667, 0.2412], ["C", 0.3333, 0.5, 0.2412], ["C", 0.5, 0.8333, 0.2412], ["C", 0.5, 0.3333, 0.2412], ["C", 0.6667, 0.6667, 0.2412], ["C", 0.8333, 0.0, 0.2412], ["C", 0.6667, 0.1667, 0.2412], ["C", 0.8333, 0.5, 0.2412], ["C", 0.0, 0.8333, 0.2412], ["C", 0.0, 0.3333, 0.2412], ["H", 0.1667, 0.6667, 0.2653], ["H", 0.3333, 0.0, 0.2653], ["H", 0.1667, 0.1667, 0.2653], ["H", 0.3333, 0.5, 0.2653], ["H", 0.5, 0.8333, 0.2653], ["H", 0.5, 0.3333, 0.2653], ["H", 0.6667, 0.6667, 0.2653], ["H", 0.8333, 0.0, 0.2653], ["H", 0.6667, 0.1667, 0.2653], ["H", 0.8333, 0.5, 0.2653], ["H", 0.0, 0.8333, 0.2653], ["H", 0.0, 0.3333, 0.2653], ["O", 0.7189, 0.4365, 0.8952], ["N", 0.841, 0.6551, 0.6574], ["Sc", 0.4678, 0.9644, 0.8793], ["O", 0.4419, 0.3289, 0.9123], ["N", 0.8512, 0.842, 0.7105], ["Sc", 0.5809, 0.2489, 0.8088], ["Al", 0.9392, 0.441, 0.8443], ["O", 0.6575, 0.6602, 0.9132], ["N", 0.1961, 0.0108, 0.708], ["O", 0.9999, 0.9818, 0.7671], ["Sc", 0.8332, 0.1415, 0.879], ["N", 0.6751, 0.0144, 0.7132], ["O", 0.6476, 0.6281, 0.8556], ["O", 0.4709, 0.1495, 0.8572], ["Sc", 0.6265, 0.6392, 0.8089], ["Sc", 0.2676, 0.0861, 0.8707], ["Al", 0.6472, 0.2701, 0.8754], ["Al", 0.01, 0.5021, 0.7244], ["O", 0.7994, 0.1568, 0.9612], ["O", 0.3507, 0.1769, 0.654], ["N", 0.19, 0.84, 0.657], ["O", 0.6595, 0.8398, 0.9612], ["N", 0.4932, 0.6617, 0.7088], ["O", 0.3214, 0.1638, 0.9615], ["O", 0.4722, 0.3582, 0.8128], ["N", 0.1849, 0.7563, 0.7932], ["Al", 0.6441, 0.9606, 0.9307], ["N", 0.5022, 0.166, 0.7017], ["Sc", 0.4828, 0.6545, 0.9383], ["N", 0.6663, 0.6243, 0.7633], ["Sc", 0.4497, 0.581, 0.7527], ["N", 0.3242, 0.0911, 0.7723], ["Sc", 0.6789, 0.6664, 0.6875], ["O", 0.0262, 0.652, 0.702], ["Al", 0.3438, 0.9934, 0.6827], ["O", 0.0099, 0.004, 0.6558], ["Sc", 0.7321, 0.1944, 0.7427], ["O", 0.6706, 0.3395, 0.9635], ["O", 0.9687, 0.6265, 0.8477], ["Sc", 0.0718, 0.2566, 0.7565], ["O", 0.318, 0.3516, 0.7571], ["Al", 0.0549, 0.5588, 0.782], ["O", 0.9977, 0.3578, 0.8726], ["Sc", 0.8199, 0.6281, 0.8768], ["Al", 0.3296, 0.3417, 0.9417], ["Al", 0.6642, 0.1914, 0.9453], ["N", 0.0789, 0.4724, 0.8159], ["Sc", 0.6624, 0.1558, 0.68], ["N", 0.7981, 0.965, 0.9056], ["O", 0.67, 0.3408, 0.654], ["Sc", 0.2724, 0.6329, 0.8883], ["O", 0.3151, 0.5328, 0.8539], ["O", 0.916, 0.5464, 0.7568], ["Sc", 0.3898, 0.9228, 0.7754], ["Sc", 0.6496, 0.8084, 0.8774], ["O", 0.9278, 0.1191, 0.8394], ["O", 0.4382, 0.616, 0.7978], ["O", 0.3166, 0.6447, 0.9648], ["Al", 0.1982, 0.6918, 0.6797], ["O", 0.689, 0.8399, 0.656], ["O", 0.312, 0.9929, 0.9051], ["O", 0.4948, 0.0077, 0.654], ["Sc", 0.6443, 0.4824, 0.9351], ["Al", 0.8323, 0.4955, 0.6795], ["Sc", 0.7841, 0.8523, 0.7547], ["Al", 0.0036, 0.3358, 0.6792], ["Sc", 0.856, 0.8446, 0.9341], ["O", 0.8527, 0.1755, 0.6552], ["N", 0.4884, 0.4862, 0.9627], ["N", 0.7484, 0.3077, 0.8395], ["O", 0.8638, 0.1635, 0.7706], ["O", 0.2856, 0.7855, 0.8534], ["N", 0.7675, 0.8679, 0.8051], ["Sc", 0.1371, 0.9334, 0.7498], ["Sc", 0.2935, 0.6413, 0.819], ["O", 0.3174, 0.6562, 0.6541], ["N", 0.1685, 0.8359, 0.961], ["O", 0.6362, 0.3184, 0.7617], ["N", 0.4853, 0.806, 0.9051], ["O", 0.834, 0.6536, 0.9624], ["Sc", 0.74, 0.0439, 0.8124], ["Sc", 0.9914, 0.9983, 0.8133], ["O", 0.3402, 0.8366, 0.7034], ["O", 0.9847, 0.9892, 0.9629], ["O", 0.1173, 0.9361, 0.8401], ["N", 0.6582, 0.1444, 0.9049], ["Al", 0.1328, 0.7801, 0.833], ["N", 0.6771, 0.4806, 0.7052], ["Sc", 0.8342, 0.9973, 0.6874], ["O", 0.5061, 0.4918, 0.6548], ["Al", 0.7286, 0.5042, 0.746], ["O", 0.1553, 0.3317, 0.6548], ["O", 0.1449, 0.2182, 0.8018], ["O", 0.4635, 0.8053, 0.7558], ["Al", 0.4994, 0.8366, 0.7163], ["O", 0.1215, 0.6055, 0.9166], ["Al", 0.3222, 0.996, 0.9448], ["Sc", 0.4107, 0.4381, 0.8783], ["Sc", 0.1188, 0.3204, 0.8407], ["O", 0.154, 0.5094, 0.6974], ["O", 0.9512, 0.7417, 0.9107], ["Al", 0.1658, 0.5006, 0.9435], ["O", 0.5731, 0.0609, 0.7941], ["N", 0.8566, 0.3425, 0.7051], ["O", 0.9805, 0.4771, 0.6537], ["O", 0.17, 0.3407, 0.9627], ["Al", 0.319, 0.2557, 0.7901], ["Sc", 0.0097, 0.8258, 0.6825], ["Al", 0.52, 0.3382, 0.679], ["O", 0.6387, 0.9726, 0.8546], ["Al", 0.0364, 0.6827, 0.939], ["O", 0.0279, 0.2027, 0.7066], ["Sc", 0.1795, 0.1656, 0.6837], ["Sc", 0.3428, 0.5101, 0.682], ["N", 0.5044, 0.0171, 0.9583], ["Sc", 0.4263, 0.2352, 0.735], ["O", 0.0118, 0.5093, 0.9636], ["O", 0.1029, 0.4649, 0.7544], ["O", 0.3648, 0.3356, 0.6996], ["O", 0.2391, 0.2514, 0.8653], ["N", 0.304, 0.4849, 0.9155]]}, "definitions": "The barrier for holes is the channel's valence edge less the insulator's, and that for electrons is the insulator's conduction edge less the channel's. By our own rule, the glass's valence edge passes over one filled level for every 20 anions, which in oxides usually puts it 0.2 to 0.7 eV under the highest, and with nitrogen can put it further. Its conduction edge passes over up to as many empty levels that are spread over fewer than ten atoms.", "run_times": ["r²SCAN and HSE06 on the channel's crystal (8 atoms): 8 s on 16 vCPUs (Intel Xeon).", "melt, quench and vibrations of the glass with PET-MAD, 6 runs (115 atoms): 2,372 to 2,706 s each on 4 vCPUs (AMD EPYC).", "r²SCAN relaxation of the glass in the DFT code, 6 runs (115 atoms): 135 to 546 s each on 16 vCPUs (AMD EPYC, Intel Xeon).", "levels of the glass in the DFT code, once with HSE06 and twice with dielectric-dependent PBE0, 6 runs (115 atoms): 209 to 285 s each on 16 vCPUs (AMD EPYC).", "melt and quench of the insulator on the channel with PET-MAD, 10 runs (289 atoms): 1,029 to 3,092 s each on 16 vCPUs (AMD EPYC, Intel Xeon).", "r²SCAN relaxation of the stack in the DFT code, 10 runs (385 atoms): 173 to 408 s each on 16 vCPUs (AMD EPYC, Intel Xeon)."]}